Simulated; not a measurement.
{"formula": "YAu4Ga", "space_group": "P2/m", "property": "electric field gradients and quadrupole couplings", "method": {"name": "r²SCAN", "program": "dft", "known_error": "These runs use's own PAW data, which differ from the ground state's."}, "notes": ["The gradients are for atoms at rest. Vzz is the tensor's principal value of largest size. A coupling is the size of eQVzz/h, for the isotope's tabulated quadrupole moment Q (Stone, IAEA, INDC(NDS)-0833, 2021). A site's number counts its element's sites in the structure's order.", "Spin–orbit coupling is left out, which can move the gradients at and beside Au. In our tests it moved some heavy elements' by next to nothing, and Bi's in Bi₂Se₃ by over half."], "caution": "Some of these results are doubtful; see the notes after them.", "structure": {"cell": {"a": 3.678, "b": 3.696, "c": 8.712, "beta": 98.44}, "sites": [["Y", "1a", 0, 0, 0], ["Au", "2m", 0.0999, 0, 0.3466], ["Au", "2n", 0.4352, 0.5, 0.8177], ["Ga", "1h", 0.5, 0.5, 0.5]], "relaxed_in": "r²SCAN", "starting_structure": "a calculated one from the Alexandria database"}, "values": {"sites": {"Y": {"Vzz_1e21_V_per_m2": -3.7, "asymmetry": 0.06}, "Au1": {"Vzz_1e21_V_per_m2": -2.54, "asymmetry": 0.48, "Vzz_axis": "along c", "isotope": "197Au", "quadrupole_coupling_size_MHz": 33.6, "highest_NQR_line_MHz": 17.4}, "Au2": {"Vzz_1e21_V_per_m2": -9.05, "asymmetry": 0.07, "Vzz_axis": "towards a neighbouring Au", "isotope": "197Au", "quadrupole_coupling_size_MHz": 120, "highest_NQR_line_MHz": 59.9}, "Ga": {"Vzz_1e21_V_per_m2": 8.83, "asymmetry": 0.31, "isotope": "69Ga", "quadrupole_coupling_size_MHz": 36.5, "highest_NQR_line_MHz": 18.5}}}, "ground_state": {"method": "r²SCAN", "program": "dft", "energy_above_hull_meV_per_atom": 105, "magnetic_order": "none"}, "notes_on_the_results": {"notes": ["At Au1, a coarser mesh of k-points changes the gradient by 18%.", "By Löwdin's projections in the DFT code, Au1's d orbitals hold 9.66 electrons, and dxy + dx²−y² − (dxz + dyz)/2 − dz² is +0.01, with z along the axis of Vzz; Au2's d orbitals hold 9.63 electrons, and dxy + dx²−y² − (dxz + dyz)/2 − dz² is +0.02, with z along the axis of Vzz. These counts move charge from anions to cations, so they compare only between sites with like neighbours, and to about 0.03 electron. A positive imbalance makes Vzz more positive, but uneven p orbitals, which aren't counted, often outweigh it.", "The gradient at Au1 and Au2 is less sure than the known error says. Those of linear gold(I) were 11 to 38% too small, and those of square-planar gold(III) up to 1.9 mm/s off, most of all where the measured one is near zero.", "At Y and Ga, a coarser mesh of k-points may change the gradient by up to a quarter, or by 0.04 × 10²¹ V/m² where it is small."]}, "run_times": {"this_property": ["r²SCAN single point with electric field gradients (6 atoms, 3,388 k-points): 30 s on 16 vCPUs (Intel Xeon).", "r²SCAN single point with electric field gradients on a coarser k-mesh as a check (6 atoms, 1,680 k-points): 71 s on 4 vCPUs (Intel Xeon).", "r²SCAN single point (6 atoms, 770 k-points): 27 s on 4 vCPUs (AMD EPYC).", "Together these used 15 vCPU-minutes."]}}